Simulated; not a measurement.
{"step": "Co(tmeda)Cl* → CoCl* + tmeda*", "covered_by": "Si*, 24 in the cell, or 15.4 a nm²", "abbreviations": {"tmeda": "tetramethylethylenediamine, C6H16N2"}, "face": "CoSi(100)", "about": "Part of a network of reactions for the thermal atomic layer deposition of CoSi on itself. The slab was cut from the crystal at rev-vdW-DF2's lattice (a = 4.419 Å), and is 7.5 Å thick, with its lowest 50% of atoms held and Co and Si outermost. In rev-vdW-DF2 it had the lowest surface energy, by only 1 to 3%, of 29 endings of 6 low-index faces that aren't polar, each in its smallest cell, at chemical potentials midway between those of the film's equilibria with its two neighbouring solids. In rev-vdW-DF2's tests of this slab with Cl, CO and an adatom, a finer k-mesh than the energies' moved an energy of adsorption by up to 0.008 eV (0.5%), a wider cell (where the site was the same) by 0.005 eV (0.3%), and more held layers by 0.01 eV (0.7%), where the percentages are of those energies' mean size. The clean slab has no moment in rev-vdW-DF2, but r²SCAN+rVV10 has a magnetic state that is 20 meV an atom lower, which isn't used.", "method": "Plane-wave PAW DFT in our DFT code. rev-vdW-DF2 made the structures and vibrations, from starts that learned potentials proposed, and r²SCAN+rVV10, optB88-vdW and RPBE are single points on those structures. optB88-vdW is close kin to rev-vdW-DF2, so their agreement shows little. RPBE has no dispersion, so it binds large fragments too weakly, to the slab and to each other. A star marks what is adsorbed. Energies are electronic, with no zero-point energy unless they say so. PET-MAD ran with D3 dispersion. The slab is Co64Si64, with its lowest 64 atoms held, in a cell of 1.56 nm² by 27.5 Å, with a dipole correction. Its k-mesh is 2×2 shifted for structures and 2×2 shifted for energies, which are extrapolated from a Gaussian smearing of 0.2 eV. Each energy had a search for lower electronic states. rev-vdW-DF2's also tested for a magnet, and the other methods have spin only where it found one. In a bond or a structure the slab's atoms are marked (s) and the layer's (l), and z is from the slab's highest atom under the layer alone. Atoms count as bonded within 1.22 times the sum of their covalent radii plus 0.1 Å, and hollows of different stacking aren't told apart. Wavenumbers are with the slab held still, so by the reduced mass the stretch of a bond to one of its atoms is too low, by up to about half where that atom is much the lighter. The layer is held still too, so the stretch of a heavy atom's bond to one of its light atoms can be several times too low. The layer serves as the surface. Its atoms stay near their places in the lowest arrangement found in which all touch the slab, and none of the slab's moves by over about 1.8 Å. Each energy is taken against that layer alone. Whatever the equation names is added to the whole layer. Whether such a layer would form, or last at a process's temperature, isn't tested here. Each reactant and product is at its lowest found, in a cell of its own with the whole layer.", "the_layer_alone_in_rev-vdW-DF2": {"copies_by_their_bonds": {"Si to 1 Co and 1 Si": 12, "Si to 1 Co and 2 Si": 6, "Si to 1 Co": 4, "Si to 2 Co and 2 Si": 2}, "contacts_of_bonding_length_between_copies": {"Si–Si": 36}}, "search": "The learned potential PET-MAD began 64 scans, and refined the lowest. DFT tried 2 of its lowest paths, and a lower one may exist. Moves between sites are taken to be faster than the step.", "known_errors": ["Against 15 barriers of small molecules on Ru, Rh, Ir and NiAl, derived from measurements (three are those of functionals that match molecular beams, one of them RPBE), the mean absolute error was 0.41 eV (46% of the mean size) in rev-vdW-DF2, 0.50 (55%) in r²SCAN+rVV10, 0.35 (39%) in optB88-vdW and 0.16 (18%) in RPBE. On average rev-vdW-DF2 put the 7 from the gas 0.56 eV (77%) too low, the 5 splittings on the surface 0.29 eV (31%) too low and the 3 recombinations 0.28 eV (22%) too high. In rev-vdW-DF2, 29 differences between them of over 0.2 eV (0.87 on average) were 58% off, and 86% had the right sign. So rev-vdW-DF2 missed our pass mark (0.2 eV and 25%, with differences under 50% off and 85% right in sign). RPBE met it. Trends between faces are barely tested. No measured case had a halogen, a precursor or a large ligand, or was on Mo or a silicide.", "In all 26 whole reactions that were checked against tabulated enthalpies (of metal halides, carbonyls and RuO₄), all four methods put the way from the gaseous precursor to the film too far uphill, by a mean 1.6 to 1.9 eV a molecule (47% to 57% of the mean size). Their spread doesn't show this error, and how it's shared among the steps is unknown.", "That check is of clean faces. Among spectators only two values were checked, water's binding among O on Ru and CO's barrier to burning among O on Rh (with 0.44 of a layer, against the measured 0.5), and the mean absolute error was 0.18 eV (20% of the mean size) in rev-vdW-DF2, 0.33 (37%) in r²SCAN+rVV10, 0.18 (21%) in optB88-vdW and 0.27 (30%) in RPBE. These are too few for a pass.", "A lower arrangement may exist. A fragment that is no step's reactant has seldom had such a start.", "Of 161 random states and tops on covered faces, a search twice as long from another seed found one lower by over 0.1 eV for 29 (18%), by 1.12 eV at most, and only a higher one for 25. It found one for 1 of the 2 that had none.", "In 14 random cases with no spin in the narrower cells, VASP's r²SCAN+rVV10 gave the saddles' heights over their two ends within 0.008 eV of this program's on average (1.0% of their mean size), and 0.04 eV at worst."], "outcome": "The top is a saddle that was converged on DFT's forces, with a negative curvature along its mode. DFT relaxations from its two sides gave the structures before and after it. Those could stop at 0.05 eV/Å, so either may be a shelf and no true minimum. It's the highest point of a path of several stages, not all of which DFT followed. The saddle's mode hardly changes the reacting Co–N distance, so it's mainly another motion, such as a turn, a slide or an approach to the slab.", "top_above_the_reactants_eV": {"covered": {"rev-vdW-DF2": 1.12, "r²SCAN+rVV10": 1.32, "optB88-vdW": 1.02, "RPBE": 0.6, "range": "0.72 eV, 71% of their mean size (0.30 eV without RPBE)"}, "clean": {"rev-vdW-DF2": 0.65, "r²SCAN+rVV10": 0.81, "optB88-vdW": 0.61, "RPBE": 0.28}}, "top_above_the_products_eV": {"covered": {"rev-vdW-DF2": 0.87, "r²SCAN+rVV10": 1.09, "optB88-vdW": 1.09, "RPBE": 0.41, "range": "0.68 eV, 79% of their mean size (0.22 eV without RPBE)"}, "clean": {"rev-vdW-DF2": 0.59, "r²SCAN+rVV10": 0.64, "optB88-vdW": 0.55, "RPBE": 0.25}}, "reaction_energy_eV": {"covered": {"rev-vdW-DF2": 0.26, "r²SCAN+rVV10": 0.23, "optB88-vdW": -0.06, "RPBE": 0.18, "range": "0.32 eV, 175% of their mean size (0.32 eV without RPBE)", "signs": "differ"}, "clean": {"rev-vdW-DF2": 0.06, "r²SCAN+rVV10": 0.17, "optB88-vdW": 0.06, "RPBE": 0.03}}, "rise_of_the_top_from_the_clean_face_eV": {"rev-vdW-DF2": 0.8, "r²SCAN+rVV10": 1.19, "optB88-vdW": 0.71, "RPBE": 0.32, "range": "0.87 eV, 115% of their mean size (0.48 eV without RPBE)", "signs": "agree"}, "rates": {"about": "By transition-state theory, at kT/h over the highest in free energy of the top and the two sides, with no tunnelling, diffusion or count of equivalent paths. Where two fragments meet, a constant is per site, and is to be multiplied by both coverages. The adsorbate's atoms vibrate harmonically on a rigid slab, with imaginary modes and those under 50 cm⁻¹ raised to that, which understates the entropy of what is loosely bound. They leave out the layer's own vibrations and the entropy of its arrangements.", "°C": [200, 300, 400], "forward": {"rev-vdW-DF2_zero_point_change_to_the_top_eV": -0.08, "rev-vdW-DF2_prefactor_over_the_top_at_300_°C_per_s": "1.5e+14", "log10_rate_constant_per_s": {"rev-vdW-DF2": [3.0, 5.0, 6.5], "r²SCAN+rVV10": [1.0, 3.3, 5.0], "optB88-vdW": [4.1, 5.9, 7.2], "RPBE": [8.6, 9.6, 10.4], "range": [7.6, 6.3, 5.4], "range_without_RPBE": [3.1, 2.6, 2.2]}}, "backward": {"rev-vdW-DF2_zero_point_change_to_the_top_eV": -0.07, "rev-vdW-DF2_prefactor_over_the_top_at_300_°C_per_s": "1.5e+14", "log10_rate_constant_per_s": {"rev-vdW-DF2": [5.6, 7.2, 8.2], "r²SCAN+rVV10": [3.3, 5.2, 6.6], "optB88-vdW": [3.3, 5.2, 6.6], "RPBE": [10.4, 11.1, 11.6], "range": [7.1, 5.9, 5.0], "range_without_RPBE": [2.3, 2.0, 1.6]}}}, "in_rev-vdW-DF2": {"apart": {"Co(tmeda)Cl*": "Co to 3 Si", "CoCl*": "Co to 4 Si; Cl to 1 Si", "tmeda*": "N to 1 Si (×2)"}, "along_the_path": {"before": {"eV_against_the_top_on_the_structures_mesh": -0.58, "parting_Co1–N6_Å": 2.14, "bonded": "Co to 3 Si"}, "top": {"eV_against_the_top_on_the_structures_mesh": 0.0, "parting_Co1–N6_Å": 3.32, "bonded": "Co to 3 Si"}, "after": {"eV_against_the_top_on_the_structures_mesh": -0.32, "parting_Co1–N6_Å": 3.35, "bonded": "Co to 3 Si; N to 1 Si"}}, "at_the_top": {"bonds_to_the_slab_Å": {"Co1–Si(l)": [2.15, 2.15, 2.21]}, "own_bonds_Å": {"C2–N6": 1.46, "N6–C7": 1.47, "N6–C11": 1.48, "C11–C14": 1.52, "C14–N17": 1.46, "N17–C18": 1.46, "N17–C22": 1.46, "Co1–Cl26": 2.12}, "bader_charge_e": -0.95, "bader_charges_e": {"Co1": -0.4, "C2": 0.32, "N6": -0.94, "C7": 0.31, "C11": 0.31, "C14": 0.34, "N17": -0.95, "C18": 0.33, "C22": 0.31, "Cl26": -0.58}, "work_function_eV": {"the_layer_alone": 4.55, "with_it": 4.5}, "wavenumbers_cm-1": "30 36 43 49 67 72 75 98 102 113 159 182 191 234 237 264 277 279 308 329 346 399 404 411 438 444 577 761 782 914 932 997 1016 1023 1026 1071 1076 1090 1123 1131 1153 1204 1228 1237 1284 1305 1355 1375 1382 1389 1407 1414 1420 1423 1429 1431 1436 1439 1446 1446 1452 1456 2785 2812 2820 2824 2835 2851 2945 2957 2964 2966 2969 2985 2989 3009 3015 3029", "structure_Å": "Co1 0.00 0.00 3.43; C2 3.93 -1.61 5.02; H3 3.95 -2.46 4.33; H4 4.39 -1.94 5.98; H5 4.54 -0.80 4.60; N6 2.55 -1.17 5.21; C7 1.71 -2.30 5.60; H8 2.04 -2.74 6.56; H9 0.66 -1.97 5.71; H10 1.75 -3.08 4.83; C11 2.43 -0.13 6.26; H12 1.38 0.19 6.29; H13 2.63 -0.62 7.24; C14 3.37 1.06 6.19; H15 3.32 1.54 7.20; H16 4.41 0.72 6.08; N17 3.12 2.07 5.16; C18 4.23 3.01 5.13; H19 5.17 2.48 4.87; H20 4.06 3.78 4.36; H21 4.38 3.52 6.10; C22 1.87 2.79 5.41; H23 1.73 3.55 4.62; H24 1.01 2.12 5.39; H25 1.89 3.32 6.39; Cl26 -1.22 0.47 5.10; Si(l) 1.54 -1.09 2.40; Si(l) -1.14 -0.79 1.80; Si(l) 0.58 1.31 1.75"}}, "notes": ["Co(tmeda)Cl* is bound differently on the clean face (Co to 2 Co and 2 Si; N to 1 Co; Cl to 1 Co), so the two faces' values are of unlike states.", "Some of the clean face's values are from a cell of another width."], "doubts": ["Some of these results are doubtful; see the notes after them."], "notes_on_the_results": {"doubts": ["Co(tmeda)Cl* moves distant atoms of the slab or the layer by up to 1.05 Å, so its energy may include a change of the face itself.", "In rev-vdW-DF2 2 of 4 starts of Co(tmeda)Cl* didn't stay as they were. The lowest of those became Co(tmeda)* + Cl*, 0.29 eV below the given state, which may be short-lived.", "CoCl* moves distant atoms of the slab or the layer by up to 0.44 Å, so its energy may include a change of the face itself.", "In rev-vdW-DF2 1 of 4 starts of CoCl* didn't stay as they were. The lowest of those moved an atom of the surface by 1.7 Å, 0.14 eV above the given state.", "CoCl* on the clean face has a moment, but r²SCAN+rVV10 would make the whole slab a magnet. So that method ran without spin, and its energy includes rev-vdW-DF2's change with spin, of -0.07 eV.", "tmeda* moves an atom of the slab or the layer by 1.25 Å, so it doesn't simply lie on the face as that was cut.", "In rev-vdW-DF2 1 of 4 starts of tmeda* didn't stay as they were. The lowest of those moved an atom of the surface by 1.6 Å, 0.05 eV below the given state, which may be short-lived.", "On a rigid slab the saddle has no imaginary mode, so its lowest one is left out of the rates.", "The top moves an atom of the slab or the layer by 1.21 Å, so it doesn't simply lie on the face as that was cut.", "The layer itself may not last. In rev-vdW-DF2 a structure of it in which a copy rose out of contact with the slab lay 0.13 eV lower, and was set aside.", "The clean face's top has a moment, but r²SCAN+rVV10 would make the whole slab a magnet. So that method ran without spin, and its energy includes rev-vdW-DF2's change with spin, of -0.00 eV."]}, "run_times": ["a search for a fragment's layers with the learned potential PET-MAD (160 atoms): 7,965 s on 16 vCPUs (AMD EPYC).", "anneals by molecular dynamics, and relaxations with a learned potential, and not DFT (152 atoms): 107 s on one shared H100.", "relaxations with a learned potential, and not DFT (152 atoms): 2 s on one shared H100.", "rev-vdW-DF2 relaxation of a slab in our DFT code, 5 runs (152 atoms): 182 to 458 s each on 16 vCPUs (AMD EPYC, Intel Xeon).", "rev-vdW-DF2 single point on a slab in our DFT code, with a search for lower electronic states, 4 runs (152 to 178 atoms): 63 to 1,423 s each on 16 vCPUs (AMD EPYC, Intel Xeon).", "a search for a fragment's poses with the learned potential PET-MAD (178 atoms): 1,923 s on 16 vCPUs (AMD EPYC).", "a search for a step's saddles with the learned potential PET-MAD (178 atoms): 11,628 s on 16 vCPUs (Intel Xeon).", "rev-vdW-DF2 search for a saddle and its ends in our DFT code, with the learned potential PET-MAD choosing the steps (178 atoms): 3,829 s on 16 vCPUs (AMD EPYC).", "r²SCAN+rVV10 single point on a slab in our DFT code, with a search for lower electronic states, 2 runs (152 to 178 atoms): 417 to 882 s each on 16 vCPUs (AMD EPYC, Intel Xeon).", "optB88-vdW single point on a slab in our DFT code, with a search for lower electronic states, 2 runs (152 to 178 atoms): 55 to 107 s each on 16 vCPUs (AMD EPYC).", "RPBE single point on a slab in our DFT code, with a search for lower electronic states, 2 runs (152 to 178 atoms): 45 to 77 s each on 16 vCPUs (AMD EPYC, Intel Xeon).", "rev-vdW-DF2 force constants of an adsorbate by finite differences in our DFT code, 5 runs (178 atoms): 873 to 2,782 s each on 16 vCPUs (AMD EPYC, Intel Xeon)."]}